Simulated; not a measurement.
{"formula": "Sr2NiIn2Sn4", "space_group": "I4/mmm", "property": "relaxed structure and formation energy", "method": {"name": "r²SCAN", "program": "dft", "known_error": "On alloys and other crystals with few anions or none in our tests, it missed measured formation enthalpies by 0.05 eV per atom and volumes by 1.5% on average. Its competing phases and elements may have used any of our builds. Put on one zero, their energies agreed within 0.13 meV per atom in nine of ten, but about one magnetic run in fifty ended in another state."}, "notes": ["A learned potential took the relaxation's first steps, and DFT finished it. No distortion of lower symmetry was looked for, except any that an order of spins or orbitals brings, so the crystal may be unstable against one.", "The values with spin–orbit coupling rest on a further run, with no atom moved. All the others leave it out.", "The hull is built from a list of measured and predicted phases of these elements, in the same method. Most of those were relaxed by a learned potential and then loosely by DFT, which in a few left the potential's cell as it was.", "In our tests the cohesive energies of 22 transition metals missed by 0.4 eV per atom on average, and a compound carries its elements' errors in proportion.", "The states at the Fermi level are averaged over about 0.1 eV.", "Our list of phases has no other structure of this formula, so none was compared.", "r²SCAN puts grey tin, the reference for Sn, about 0.1 eV per atom too far below white tin, the metal (against the real difference in Mehl et al., arXiv:2010.07168). So a metal's formation energy can be about 0.1 eV too high for each Sn atom, as our fit to measured intermetallics also finds, with a wide scatter. That changes its energy above the hull only where elemental Sn is a competing phase."], "values": {"formation_energy_eV_per_atom": -0.366, "energy_above_hull_meV_per_atom": 113, "cohesive_energy_eV_per_atom": 3.26, "band_gap_eV": 0.0, "states_at_fermi_level_per_eV_per_atom": 0.43, "unenhanced_sommerfeld_coefficient_mJ_per_K2_per_mol_of_atoms": 1.01, "density_g_per_cm3": 6.63, "volume_Å3_per_atom": 26.11, "magnetic_order": "none", "formation_energy_with_spin_orbit_eV_per_atom": -0.366, "band_gap_with_spin_orbit_eV": 0.0, "states_at_fermi_level_with_spin_orbit_per_eV_per_atom": 0.42, "dimensions_of_bonding": 3, "is_polar": false, "nearest_neighbours_Å": {"Ni–Sn": 2.62, "Ni–In": 2.64, "Sr–Sn": 3.45}, "neighbours": {"Sr": "8 Sn at 3.45 Å and 4 In at 3.50 Å [cuboctahedron]", "Ni": "4 Sn at 2.62 Å and 2 In at 2.64 Å", "In": "1 Ni at 2.64 Å, 4 Sn at 3.18 Å and 4 Sr at 3.50 Å", "Sn": "1 Ni at 2.62 Å, 2 In at 3.18 Å, 2 Sn at 3.28 Å and 4 Sr at 3.45 Å"}, "lowest_mixture_of_other_formulas": [{"formula": "SrSn2", "space_group": "P6_3mc", "share_of_atoms": 0.333, "formation_energy_eV_per_atom": -0.604, "structure_is_by_analogy": true}, {"formula": "NiInSn", "space_group": "F-43m", "share_of_atoms": 0.333, "formation_energy_eV_per_atom": -0.198, "structure_is_from": "OQMD"}, {"formula": "SrInSn", "space_group": "P6_3/mmc", "share_of_atoms": 0.333, "formation_energy_eV_per_atom": -0.633, "structure_is_by_analogy": true}], "energy_above_that_mixture_meV_per_atom": 113}, "structure": {"cell": {"a": 6.987, "c": 9.628}, "sites": [["Sr", "4d", 0, 0.5, 0.25], ["Ni", "2a", 0, 0, 0], ["In", "4e", 0, 0, 0.2742], ["Sn", "8h", 0.2656, 0.2656, 0]], "relaxed_in": "r²SCAN", "before_relaxation": {"source": "a calculated one from the Alexandria database", "space_group": "I4/mmm", "cell": {"a": 7.104, "c": 9.55}, "sites": [["Sr", "4d", 0, 0.5, 0.25], ["Ni", "2a", 0, 0, 0], ["In", "4e", 0, 0, 0.2767], ["Sn", "8h", 0.2632, 0.2632, 0]]}}, "notes_on_the_results": {"notes": ["The formation energy is relative to fcc Sr (ferromagnetic in r²SCAN, unlike the real metal; the moments lower that metal by about 8 meV per Sr atom), ferromagnetic fcc Ni, tetragonal In and grey Sn.", "No lower state came from starting with parallel or opposed spins."]}, "run_times": {"relaxation_and_ground_state": ["The learned potential PET-OMat, first guess at the structure, which DFT may not use (9 atoms): 11 s on 4 vCPUs (AMD EPYC).", "r²SCAN single point, 7 runs: from 7 s (9 atoms, 5×5×5 k-mesh, light settings) to 32 s (18 atoms, 72 k-points, spin-polarised, light settings) on 4 vCPUs, summing to 95 s.", "r²SCAN single point (18 atoms, 72 k-points, spin-polarised, light settings): 15 s on 16 vCPUs (Intel Xeon).", "r²SCAN relaxation (9 atoms, 192 k-points, 6 steps): 11 s on 16 vCPUs (AMD EPYC).", "r²SCAN single point with band energies (9 atoms, 192 k-points, bands at 106 k-points): 16 s on 16 vCPUs (Intel Xeon).", "r²SCAN single point with density of states (9 atoms, 75 k-points, 600-point k-mesh for the density of states): 16 s on 4 vCPUs (Intel Xeon).", "r²SCAN+SOC single point with density of states (9 atoms, 75 k-points, 600-point k-mesh for the density of states): 17 s on 16 vCPUs (AMD EPYC).", "Together these used 24 vCPU-minutes."]}}